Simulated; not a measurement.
{"formula": "Ge7Si25", "space_group": "P1", "property": "electric field gradients and quadrupole couplings", "method": {"name": "r²SCAN", "program": "dft", "known_error": "In our tests on 74 crystals, 83 quadrupole couplings of various elements lay typically 10% from the measured ones, and within 25% four times in five, though small ones can be far off."}, "notes": ["The gradients are for atoms at rest. Vzz is the tensor's principal value of largest size. A coupling is the size of eQVzz/h, for the isotope's tabulated quadrupole moment Q (Stone, IAEA, INDC(NDS)-0833, 2021). A site's number counts its element's sites in the structure's order."], "caution": "Some of these results are doubtful; see the notes after them.", "structure": {"cell": {"a": 6.721, "b": 6.721, "c": 15.522, "alpha": 89.99, "beta": 90.01, "gamma": 70.53}, "sites": [["Ge", "1a", 0, 0, 0], ["Ge", "1a", 0.0003, 0.5004, 0.1248], ["Ge", "1a", 0.3724, 0.8729, 0.7514], ["Ge", "1a", 0.3788, 0.8723, 0.2521], ["Ge", "1a", 0.8711, 0.3775, 0.2544], ["Ge", "1a", 0.8728, 0.3721, 0.751], ["Ge", "1a", 0.995, 0.9949, 0.2534], ["Si", "1a", -0.0002, 0.4998, 0.3804], ["Si", "1a", -0.0005, 0.4993, 0.625], ["Si", "1a", -0.0003, 0.4998, 0.8767], ["Si", "1a", 0.3732, 0.3736, 0.3782], ["Si", "1a", 0.373, 0.3731, 0.6259], ["Si", "1a", 0.3731, 0.3735, 0.8771], ["Si", "1a", 0.3728, 0.8734, 0.5022], ["Si", "1a", 0.3786, 0.8727, 0.0013], ["Si", "1a", 0.3792, 0.3729, 0.1258], ["Si", "1a", 0.4952, 0.4952, 0.2525], ["Si", "1a", 0.4948, 0.4947, 0.7514], ["Si", "1a", 0.5003, 0.0002, 0.1249], ["Si", "1a", 0.4997, -0.0002, 0.3795], ["Si", "1a", 0.4994, -0.0005, 0.625], ["Si", "1a", 0.4999, -0.0003, 0.8775], ["Si", "1a", 0.5001, 0.4999, 0.0009], ["Si", "1a", 0.4995, 0.4994, 0.5021], ["Si", "1a", 0.8706, 0.8769, 0.1257], ["Si", "1a", 0.8716, 0.3773, 0.9991], ["Si", "1a", 0.8721, 0.8718, 0.3808], ["Si", "1a", 0.8722, 0.8717, 0.8747], ["Si", "1a", 0.8732, 0.3726, 0.5026], ["Si", "1a", 0.8727, 0.8725, 0.6259], ["Si", "1a", 0.9947, 0.9946, 0.7506], ["Si", "1a", 0.9994, 0.9993, 0.503]], "relaxed_in": "r²SCAN", "starting_structure": "a calculated one from the Open Quantum Materials Database"}, "values": {"sites": {"Ge1": {"Vzz_1e21_V_per_m2": -0.36, "asymmetry": 0.66, "Vzz_axis": "at 24° to its shortest bond (to Si)", "isotope": "73Ge", "quadrupole_coupling_size_MHz": 1.7, "highest_NQR_line_MHz": 0.272}, "Ge2": {"Vzz_1e21_V_per_m2": 2.34, "asymmetry": 0.34, "Vzz_axis": "towards a neighbouring Ge", "isotope": "73Ge", "quadrupole_coupling_size_MHz": 11.1, "highest_NQR_line_MHz": 1.83}, "Ge3": {"Vzz_1e21_V_per_m2": -0.44, "asymmetry": 0.95, "Vzz_axis": "at 24° to its shortest bond (to Si)", "isotope": "73Ge", "quadrupole_coupling_size_MHz": 2.09, "highest_NQR_line_MHz": 0.321}, "Ge4": {"Vzz_1e21_V_per_m2": 1.65, "asymmetry": 0.44, "Vzz_axis": "towards a neighbouring Ge", "isotope": "73Ge", "quadrupole_coupling_size_MHz": 7.82, "highest_NQR_line_MHz": 1.28}, "Ge5": {"Vzz_1e21_V_per_m2": 2.21, "asymmetry": 0.98, "isotope": "73Ge", "quadrupole_coupling_size_MHz": 10.5, "highest_NQR_line_MHz": 1.6}, "Ge6": {"Vzz_1e21_V_per_m2": -0.3, "asymmetry": 0.76, "Vzz_axis": "at 17° to its shortest bond (to Si)", "isotope": "73Ge", "quadrupole_coupling_size_MHz": 1.44, "highest_NQR_line_MHz": 0.228}, "Ge7": {"Vzz_1e21_V_per_m2": -1.82, "asymmetry": 0.82, "Vzz_axis": "at 29° to its shortest bond (to Si)", "isotope": "73Ge", "quadrupole_coupling_size_MHz": 8.64, "highest_NQR_line_MHz": 1.36}, "Si1": {"Vzz_1e21_V_per_m2": 0.75, "asymmetry": 0.3}, "Si2": {"Vzz_1e21_V_per_m2": 0.79, "asymmetry": 0.36}, "Si3": {"Vzz_1e21_V_per_m2": 0.85, "asymmetry": 0.43}, "Si4": {"Vzz_1e21_V_per_m2": -0.056, "asymmetry": 1.0}, "Si5": {"Vzz_1e21_V_per_m2": 0.075, "asymmetry": 0.88}, "Si6": {"Vzz_1e21_V_per_m2": 0.096, "asymmetry": 0.66}, "Si7": {"Vzz_1e21_V_per_m2": 0.173, "asymmetry": 0.44}, "Si8": {"Vzz_1e21_V_per_m2": 0.83, "asymmetry": 0.14}, "Si9": {"Vzz_1e21_V_per_m2": 0.77, "asymmetry": 0.13}, "Si10": {"Vzz_1e21_V_per_m2": -0.56, "asymmetry": 0.88}, "Si11": {"Vzz_1e21_V_per_m2": -0.71, "asymmetry": 0.86}, "Si12": {"Vzz_1e21_V_per_m2": 0.94, "asymmetry": 0.28}, "Si13": {"Vzz_1e21_V_per_m2": 0.8, "asymmetry": 0.21}, "Si14": {"Vzz_1e21_V_per_m2": 0.81, "asymmetry": 0.24}, "Si15": {"Vzz_1e21_V_per_m2": 0.86, "asymmetry": 0.28}, "Si16": {"Vzz_1e21_V_per_m2": 0.2, "asymmetry": 0.99}, "Si17": {"Vzz_1e21_V_per_m2": -0.037, "asymmetry": 0.65}, "Si18": {"Vzz_1e21_V_per_m2": -0.86, "asymmetry": 0.13}, "Si19": {"Vzz_1e21_V_per_m2": -0.84, "asymmetry": 0.87}, "Si20": {"Vzz_1e21_V_per_m2": 0.78, "asymmetry": 0.06}, "Si21": {"Vzz_1e21_V_per_m2": 0.88, "asymmetry": 0.18}, "Si22": {"Vzz_1e21_V_per_m2": 0.23, "asymmetry": 0.57}, "Si23": {"Vzz_1e21_V_per_m2": -0.163, "asymmetry": 0.42}, "Si24": {"Vzz_1e21_V_per_m2": -0.83, "asymmetry": 0.92}, "Si25": {"Vzz_1e21_V_per_m2": 0.141, "asymmetry": 0.67}}}, "ground_state": {"method": "r²SCAN", "program": "dft", "energy_above_hull_meV_per_atom": 6, "magnetic_order": "none"}, "notes_on_the_results": {"notes": ["By Löwdin's projections, Ge2's p orbital along the axis of Vzz holds 0.92 electrons, and the two across it 0.94 each on average; Ge5's p orbital along the axis of Vzz holds 0.91 electrons, and the two across it 0.93 each on average; Ge7's p orbital along the axis of Vzz holds 0.93 electrons, and the two across it 0.92 each on average. These counts move charge from anions to cations, so they compare only between sites with like neighbours, and to about 0.03 electron. So small an imbalance says little about the gradient.", "Where the asymmetry is near 1, Vzz's sign and axis say little.", "The remaining notes are on the crystal's structure and ground state.", "At its size, the gap in r²SCAN is typically 20 to 40% too narrow, by our tests, and can be under half the real one."]}, "run_times": {"this_property": ["r²SCAN single point with electric field gradients (32 atoms, 60 k-points): 36 s on 16 vCPUs (AMD EPYC).", "r²SCAN single point (32 atoms, 60 k-points): 60 s on 16 vCPUs (AMD EPYC).", "Together these used 26 vCPU-minutes."]}}